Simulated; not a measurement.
{"film": "amorphous InGaZnO₄ (cooled at 3 K/ps)", "defect": "an oxygen vacancy", "method": "Plane-wave PAW DFT in VASP 6.6.1, with the potentials In_d, Ga_d_GW, Zn, O and H, at 450 eV, in a periodic amorphous cell of about 72 metal atoms, made self-consistent at the one k-point (¼, ¼, ¼). Each run begins with a rough one in PBEsol, which in a charged cell gives a BRMIX warning, as it starts from neutral atoms. Every run is a single point at a structure that r²SCAN relaxed in our DFT code, in a cell that a learned potential had quenched. A defect's structure is a minimum from a search about one site. It needn't be the lowest there, nor its charge the stable one. The cell has one defect for about 100 O, and a uniform background cancels any charge. Its O are matched to the perfect film's by the least movement, which also names any vacant site, and a distance from the defect is from the nearest of that site and its H. r²SCAN and LAK are meta-GGAs, and HSE06 is a screened hybrid. A quadrupole coupling, as NMR sees it, is C_Q = eQV_zz/h, where V_zz is the largest principal value in size of the electric field gradient at the nucleus, with the atoms at rest and no spin. η is that tensor's asymmetry, from 0 to 1, and near 1 the sign of C_Q means little. Q is 2.85783 for ²H, −25.58 for ¹⁷O, 772 for ¹¹⁵In, 107 for ⁷¹Ga and 122 for ⁶⁷Zn, in mb (Pyykkö, Mol. Phys. 116, 1328, 2018), the last good to 8%. The cores are frozen, so their polarisation is left out. The atoms described are any H, any hydroxyl's O, the nearest metal to any H on metal and, where electrons are trapped, the nearby metal or pair of metals whose spheres gain most s electrons in r²SCAN. Beside an H, those must also match the metals that hold the electrons in our DFT code. If that leaves no O or no metal, the most changed one is added, which is that within 4 Å whose 1s level the defect moves most, up or down. In, Ga and Zn count as bonded to O within 2.65, 2.35 and 2.5 Å, and to H within 2.45, 2.2 and 2.25, and H to O within 1.3.", "film's_making": "The film is modelled by 8 cubic, periodic and stoichiometric cells of 168 atoms, with no surface and no hydrogen of their own. A learned potential cooled each from a melt, at 3 K/ps from 1,900 to 700 K, at no pressure. r²SCAN relaxed the cells to zero pressure, though a cube keeps a shear stress of about 1 GPa, and aged them: it put a vacancy (neutral, and +2) or a proton at each O, or a hydride beside each metal atom, relaxed, undid that and relaxed again, and kept any form that was over 0.04 eV lower with no O–O or metal–metal bond. A wider search can still find lower ones. A sputtered or ALD film isn't made so, and its structure may differ.", "known_errors": "Against PySCF's r²SCAN with all electrons in 11 small molecules, the gradients at In, Ga and Zn were on average 10 to 12% too small with the usual potentials, and 2 to 4% with semicore ones, which free the next s and p shells. With either they were about 4% too small at O, and 3% too large at H. In four cells of amorphous InGaZnO₄, semicore potentials raised In's by 10%, Ga's by 9% and Zn's by 4%. No value here is corrected for that. In five defects' cells with the usual potentials, a cutoff of 600 eV or four k-points moved an element's in r²SCAN by under 1% on average. No larger cell was tried, and no second code has repeated a film.", "lab_check": "Against seven measured couplings of Zn, Ga and O in crystalline oxides and hydroxides, r²SCAN's median miss was 20%, which misses our bar of 15%, LAK's 20% and HSE06's 18%. r²SCAN's were 20 to 26% too small at three Ga, 43% at the one Zn, and up to 17% too large at three O. With semicore potentials, which we tried afterwards, its median miss was 18%. We found none at In or H, or in a film.", "series": "Quadrupole couplings: oxygen vacancies in amorphous InGaZnO₄ (cooled at 3 K/ps)", "cell": {"name": "cell 1, site 120", "atoms_with_no_defect": "In24 Ga24 Zn24 O96", "side_Å": 12.86, "film's_density_g/cm³": 5.88}, "charge": "0", "metals_about_the_vacant_site_in_the_perfect_film": "InGaZn2", "atoms_within_4_Å_of_the_defect_or_described_below,_by_their_numbers_in_this_cell,_xyz_in_Å": "the vacant site: 0.00 0.00 0.00; Zn 59: -0.67 -0.54 1.51; Ga 40: -0.51 -1.53 -0.71; Zn 70: 0.38 1.54 -1.69; In 11: 2.14 0.58 0.97; O 86: 1.37 -1.00 2.00; O 134: 1.72 2.18 -0.35; O 80: -1.50 1.94 -1.46; O 156: 1.32 0.07 -2.56; Zn 66: -2.73 0.42 -0.94; O 135: -0.42 2.62 1.46; O 107: -0.04 -3.01 0.50; O 108: -2.26 -1.46 -1.54; O 119: 0.43 -2.58 -1.96; O 150: -0.57 0.50 3.29; O 165: -3.00 1.42 0.69; Ga 28: -1.81 2.90 0.18; O 88: -1.89 -1.75 2.41; O 117: 3.76 0.15 -0.22; Ga 27: 1.54 -1.66 -3.10; Ga 30: 1.04 3.78 0.45", "nuclei": [{"nucleus": "¹⁷O of atom 86", "is": "the most changed O within 4 Å", "neighbours_(and_how_many_O_each_metal_has)": "Zn at 1.96 Å (4 O), In at 2.04 Å (4 O), In at 2.13 Å (6 O), Zn at 2.15 Å (3 O)", "from_the_defect_Å": 2.62, "in_the_perfect_film": "Zn at 1.89 Å (4 O), In at 2.04 Å (6 O), In at 2.04 Å (5 O)", "moved_from_there_Å": 0.38, "in_the_perfect_film_in_r²SCAN": {"C_Q_MHz": 5.73, "η": 0.32}, "C_Q_MHz": {"r²SCAN": -3.43, "LAK": -3.2, "HSE06": -3.68}, "η": {"r²SCAN": 0.78, "LAK": 0.79, "HSE06": 0.76}}, {"nucleus": "⁷¹Ga of atom 40", "is": "a metal with a share of the trapped electrons", "neighbours": "O at 1.88, 1.94 and 1.97 Å; nearest metal Zn at 2.44 Å", "from_the_defect_Å": 1.76, "in_the_perfect_film": "O at 1.84, 1.85, 1.85 and 1.87 Å; nearest metal Zn at 2.96 Å", "moved_from_there_Å": 0.15, "s_electrons_gained_in_r²SCAN": 0.12, "in_the_perfect_film_in_r²SCAN": {"C_Q_MHz": 25.0, "η": 0.29}, "C_Q_MHz": {"r²SCAN": 28.4, "LAK": 28.8, "HSE06": 29.2}, "η": {"r²SCAN": 0.93, "LAK": 0.97, "HSE06": 0.96}}, {"nucleus": "⁶⁷Zn of atom 59", "is": "a metal with a share of the trapped electrons", "neighbours": "O at 1.94, 2.06 and 2.15 Å; nearest metal Ga at 2.44 Å", "from_the_defect_Å": 1.74, "in_the_perfect_film": "O at 1.97, 1.97, 2.04 and 2.07 Å; nearest metal In at 2.89 Å", "moved_from_there_Å": 0.84, "s_electrons_gained_in_r²SCAN": 0.07, "in_the_perfect_film_in_r²SCAN": {"C_Q_MHz": -15.6, "η": 0.6}, "C_Q_MHz": {"r²SCAN": 22.9, "LAK": 23.7, "HSE06": 24.1}, "η": {"r²SCAN": 0.66, "LAK": 0.7, "HSE06": 0.71}}], "other_atoms_within_4_Å": {"columns": "the atom (and its neighbours), its distance from the defect in Å, C_Q in MHz in the perfect film in r²SCAN, the same here in r²SCAN, LAK and HSE06, and η here in r²SCAN", "rows": ["Zn 70 (4 O, was 5 O) 2.32 -12.2 20.3 20.6 20.5 0.87", "In 11 (4 O, was 5 O) 2.42 -195 212 209 224 0.97", "O 134 (InGaZn2) 2.80 -2.41 -1.68 -1.58 -1.83 0.86", "O 80 (InGaZn2) 2.85 -2.01 -1.54 -1.50 -1.62 0.68", "O 156 (InGaZn) 2.88 4.70 4.52 4.10 4.77 0.91", "Zn 66 (4 O) 2.92 -17.4 -20.6 -20.8 -21.6 0.17", "O 135 (Ga3) 3.03 4.54 4.59 4.34 4.74 0.70", "O 107 (In3Ga) 3.05 2.09 -1.88 -1.78 -1.94 0.48", "O 108 (In2GaZn, was InGaZn) 3.10 -3.87 2.94 2.63 3.13 0.93", "O 119 (InGa2) 3.27 4.34 4.13 3.82 4.36 0.27", "O 150 (InGaZn2) 3.37 2.39 1.82 1.70 1.91 0.32", "O 165 (InGaZn, was InGaZn2) 3.39 -1.14 4.52 4.24 4.74 0.59", "Ga 28 (5 O) 3.42 10.2 -5.4 -5.3 -5.6 0.37", "O 88 (In2Zn) 3.53 4.29 4.09 3.70 4.35 0.66", "O 117 (InZn2) 3.77 3.49 3.58 3.24 3.80 0.19", "Ga 27 (4 O) 3.84 -9.3 -10.6 -10.6 -11.1 0.60", "Ga 30 (5 O) 3.95 13.6 -13.4 -13.5 -13.9 0.38"]}, "run_times": ["r²SCAN ground state, with core levels and field gradients, in VASP, 2 runs (167 to 168 atoms): 471 to 1,169 s each on 16 vCPUs (Intel Xeon).", "LAK ground state, with core levels and field gradients, in VASP (167 atoms): 1,065 s on 16 vCPUs (AMD EPYC).", "HSE06 ground state, with core levels and field gradients, in VASP (167 atoms): 2,769 s on 16 vCPUs (Intel Xeon)."]}